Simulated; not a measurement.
{"film": "amorphous silicon oxycarbide with 9% C and no H", "gas": "Ne", "method": "Plane-wave PAW DFT in VASP 6.6.1, at Γ, in fixed periodic cells with one neutral molecule or atom of the gas. The learned potential PET-MAD-S 1.6, with D3, proposed the sites and paths, and chose the optimiser's steps. Any structure here was then relaxed on r²SCAN+rVV10's own forces, with a cutoff of 400 eV and VASP's standard PAW datasets for most non-metals. Those settings also gave the vibrations, and leave multiple bonds such as N₂'s about 1% too long. Energies are single points at those structures, with more accurate datasets and a cutoff of 600 eV, in r²SCAN+rVV10, rev-vdW-DF2, PBE0-D3(BJ) and r²SCAN. The last lacks long-range dispersion, and any of them may prefer another site or path than the first's. Spin is assumed to be absent. Energies have no zero-point or thermal term, unless they say so.", "cells": "The film is modelled by 5 periodic cells, with no surface, which were chosen from 12 for a low energy and a wide gap. Each was built from chosen groups, with no dangling bond, by Wooten, Winer and Weaire's bond switching on our own rough springs, at a chosen 2.3 g/cm³, so its chemistry is assumed, and a deposited film has more defects. The learned potential PET-MAD-S 1.6 then relaxed each, with or without a brief anneal, and kept whichever of 50 or more local disturbances lowered it, and r²SCAN+rVV10 relaxed it to zero stress. This case tried 5 of them, with their atoms relaxed again in VASP.", "check_against_measurements": "This case has no verdict of its own. r²SCAN+rVV10's medians, with zero-point energy, were compared with measurements by marks that were set beforehand. Plain, melt-quenched amorphous SiO₂ passes, against silica glass. For He, Ne, H₂, O₂, Ar and N₂ the barriers to diffusion are off by 0.11 eV (14%) on average, and the permeabilities, at 200 to 1,000 °C, by a factor of 5. With Kr too, the permeabilities' activation energies are off by 0.16 eV (19%). Ar's barriers are too high, and O₂'s and N₂'s too low. SiO₂ of ordinary density that was built by bond switching is too open: its permeabilities are about 30 times too high, and their activation energies just miss their mark of 25%. A looser set of four barriers to diffusion, whose real films may differ from these cells, is off by 44%, and misses its mark of 35%. He's in amorphous ZrSiO₄ is within 1%, and water's is too low by under 10% in SiO₂ and by about a quarter in porous SiCOH, but H₂'s in hydrogenated carbon is six times too high. Against membranes that probably have pores or defects, with no mark, the activation energies of He and H₂ in SiC:H are six to eight times too high, and in the most methylated SiCOH, He's is about 20% too high and CO₂'s a third of the measured one. So a deposited film may pass a gas far more easily than these cells do.", "known_errors": "These are of the barrier to permeation in r²SCAN+rVV10, with percentages of the values' mean size. A case's cells scatter by 0.42 eV (37%) on average, as a standard deviation, so a median of five is itself rough. In cells of 22 films, nearly all of light elements, eight k-points or single points in a second code (our DFT code) each moved it by under 0.01 eV (under 1%) on average. Relaxing at the final settings moved it by 0.02 eV (1%), mostly through one cell that fell by a fifth. In the learned potential, eight copies of the cell with one molecule lowered it by 0.04 eV (3%) on average, and by up to 0.12 eV, in the 20 that converged. A harder search from another seed gave the same value, to 0.03 eV, in 24 of 28 cells, a lower one in two, a higher one in one, and no path in one. ", "film_alone": {"atoms_in_a_cell": {"Si": 42, "C": 10, "O": 64}, "density_g_per_cm3": 2.39, "median_gap_at_Γ_eV": {"r²SCAN+rVV10": 5.06, "rev-vdW-DF2": 4.44, "PBE0-D3(BJ)": 6.71, "r²SCAN": 5.12}}, "definitions": "A cell's path is the lowest that was found on which the gas can go on without end, in any one direction, through the periodic film. A window is a narrow place between two voids, and a top is a maximum of the energy along a path. The barrier to permeation is the highest top's energy minus the free gas's, and is negative where the whole path lies below that. The barrier to diffusion is that top's energy minus the cell's lowest site's, for a gas that has come to equilibrium among the sites. The gas has to stay whole, with no new covalent bond, though it may bind to a metal's ion, and H₂O, NH₃, HF and H₂ to any cation. Nothing here includes pinholes, cracks, grain boundaries, pores wider than a cell or transport after a reaction, any of which can carry far more in a real film. The potential searched the windows, dropping any hop in which the gas reacts, and it alone shows that a path joins up. DFT converged those of its tops that could be the highest, and their rivals, and then relaxed to both sides of the highest. A ring is a loop of the film's bonds at that top. The gas is followed in straight lines from the top to the minima on both sides, and may cross the smallest ring well before or after the top, which counts only if that ring is still whole. A larger ring is also named if one was found around the gas at the top. A top's lowest vibration is taken for the one along the path, and is left out. The gas's vibrations are harmonic, with the film held. One whose force constant is negative or under 0.05 eV/Å² is listed as soft, and is raised to that wherever it's used. The film's strain energy is that of its atoms as they stand, with the gas taken away, minus the relaxed film's. Two of the film's atoms count as bonded up to 0.33 Å beyond their covalent radii's sum, but not a metal to a metal, Si or Ge, nor two cations that only share an edge. A bond is listed as broken or made only if their distance also changes by more than 0.5 Å.", "cells_with_a_value": 5, "median_barrier_to_permeation_eV": {"r²SCAN+rVV10": 0.16, "rev-vdW-DF2": 0.3, "PBE0-D3(BJ)": 0.25, "r²SCAN": 0.25}, "methods_with_dispersion_agree_on_that": {"on_the_sign": true, "spread_eV": 0.14, "as_a_percent_of_r²SCAN+rVV10's": 87}, "median_barrier_to_diffusion_eV": {"r²SCAN+rVV10": 0.31, "rev-vdW-DF2": 0.41, "PBE0-D3(BJ)": 0.34, "r²SCAN": 0.31}, "r²SCAN+rVV10's_medians_with_the_gas's_zero-point_energy_eV": {"permeation": 0.18, "diffusion": 0.33}, "rough_permeability": {"about": "By transition-state theory at each cell's highest top alone: (kT/h) × (q_top/q_gas) × exp(−E/kT) × L²/(3V) ÷ RT. E is the barrier to permeation with no zero-point energy, L the path's repeat and V the cell's volume. q_top is the partition function of the gas's vibrations there, less the lowest, and q_gas the free ideal gas's in a unit volume, both from the bottoms of their wells. Every method takes r²SCAN+rVV10's vibrations. For a dilute gas, the flux through a film is this times the difference in pressure, divided by the thickness. It leaves out other paths and tops, tunnelling, the film's own motion and any change in the film on heating. It's therefore uncertain by a power of ten at best, and by many where the barrier is high, the film is cold or the cells differ.", "median_log10_of_mol_per_m_s_Pa": {"25 °C": {"r²SCAN+rVV10": -16.5, "rev-vdW-DF2": -19.0, "PBE0-D3(BJ)": -18.2, "r²SCAN": -18.2}, "200 °C": {"r²SCAN+rVV10": -15.4, "rev-vdW-DF2": -17.0, "PBE0-D3(BJ)": -16.5, "r²SCAN": -16.5}, "400 °C": {"r²SCAN+rVV10": -14.9, "rev-vdW-DF2": -16.0, "PBE0-D3(BJ)": -15.6, "r²SCAN": -15.6}, "900 °C": {"r²SCAN+rVV10": -14.2, "rev-vdW-DF2": -14.9, "PBE0-D3(BJ)": -14.7, "r²SCAN": -14.7}}, "r²SCAN+rVV10's_in_each_cell": {"25 °C": [-33.1, -11.4, -14.5, -17.2, -16.5], "200 °C": [-26.1, -11.8, -14.2, -15.9, -15.4], "400 °C": [-22.5, -12.0, -14.0, -15.2, -14.9], "900 °C": [-18.9, -12.1, -13.7, -14.5, -14.2]}}, "by_cell": {"cell 1": {"search": "The potential tried 71 windows and relaxed 13 hops among 24 sites, in 7,065 force calls. The path repeats after 11.7 Å. DFT was run at 1 of its 5 tops, and at 0 of rival paths.", "highest_top": {"energy_above_the_free_gas_eV": {"r²SCAN+rVV10": 1.1, "rev-vdW-DF2": 1.31, "PBE0-D3(BJ)": 1.25, "r²SCAN": 1.23}, "r²SCAN+rVV10": {"it_is": "a converged saddle", "zero-point_energy_above_the_free_gas's_eV": 0.04, "gas's_wavenumbers_per_cm": [290, 340], "nearest_contacts_Å": "Ne···O 2.27, Ne···O 2.28, Ne···O 2.28, Ne···O 2.66, Ne···Si 2.71, Ne···O 2.72", "gas's_Bader_charge": -0.04, "from_its_centre_to_the_untouched_film's_nearest_atom_Å": 1.73, "film's_largest_move_Å": "O 0.56", "film's_strain_energy_eV": 0.45, "film's_bonds_changed": "none", "film's_atoms_within_4_Å_of_that_centre": "O -2.05 -0.38 -0.90; O 0.88 1.14 -1.76; O 1.11 -0.91 1.78; O 2.54 0.73 0.26; Si -0.35 -1.06 2.46; O -1.50 2.15 0.74; C -2.14 -0.50 1.84; Si 2.25 1.58 -1.05; Si 2.59 -0.38 1.40; Si -2.80 -1.22 0.29; O -0.25 -2.97 -0.77; Si -2.49 1.31 1.72; Si -0.10 2.14 -2.54; Si -2.62 0.63 -2.04; O -1.38 1.21 -2.96; Si 0.19 -3.57 0.68; O -0.16 0.00 3.73; Si -1.98 3.15 -0.47; C -0.48 -2.97 2.36; O 3.41 -1.64 0.84; O 2.22 3.12 -0.65; C -0.50 3.63 -1.43"}}, "barrier_to_diffusion_eV": {"r²SCAN+rVV10": 1.26, "rev-vdW-DF2": 1.42, "PBE0-D3(BJ)": 1.34, "r²SCAN": 1.29}, "the_step_across_that_top_in_r²SCAN+rVV10": {"gas's_move_Å": 7.4, "film's_largest_move_Å": 0.0, "smallest_ring_found_that_the_gas_passes_through": "Si₆CO₅", "top_above_the_minima_on_its_two_sides,_at_the_relaxations'_settings_eV": [1.25, 1.24]}}, "cell 2": {"search": "The potential tried 66 windows and relaxed 131 hops among 35 sites, in 15,378 force calls. The path repeats after 11.6 Å. DFT was run at 6 of its 6 tops, and at 10 of rival paths.", "highest_top": {"energy_above_the_free_gas_eV": {"r²SCAN+rVV10": -0.08, "rev-vdW-DF2": -0.06, "PBE0-D3(BJ)": -0.05, "r²SCAN": -0.02}, "r²SCAN+rVV10": {"it_is": "the highest of a few structures that were relaxed across the path, as no saddle converged near the proposed one", "zero-point_energy_above_the_free_gas's_eV": 0.01, "gas's_wavenumbers_per_cm": [30, 60], "nearest_contacts_Å": "Ne···O 2.97, Ne···O 3.04, Ne···O 3.08, Ne···Si 3.54, Ne···O 3.72, Ne···O 3.87", "gas's_Bader_charge": -0.01, "from_its_centre_to_the_untouched_film's_nearest_atom_Å": 2.97, "film's_largest_move_Å": "O 0.04", "film's_strain_energy_eV": 0.0, "film's_bonds_changed": "none", "film's_atoms_within_4_Å_of_that_centre": "O -2.23 -0.17 -1.95; O 0.13 2.60 1.57; O 2.22 0.96 1.90; Si 1.74 2.51 1.79; O -2.27 1.71 2.40; O -0.44 0.75 -3.77; Si -1.85 0.00 -3.53"}}, "barrier_to_diffusion_eV": {"r²SCAN+rVV10": 0.06, "rev-vdW-DF2": 0.04, "PBE0-D3(BJ)": 0.02, "r²SCAN": 0.03}, "the_step_across_that_top_in_r²SCAN+rVV10": {"gas's_move_Å": 2.7, "film's_largest_move_Å": 0.0, "smallest_ring_found_that_the_gas_passes_through": "Si₁₄CO₁₃", "top_above_the_minima_on_its_two_sides,_at_the_relaxations'_settings_eV": [0.03, 0.02]}}, "cell 3": {"search": "The potential tried 71 windows and relaxed 16 hops among 24 sites, in 4,370 force calls. The path repeats after 11.5 Å. DFT was run at 1 of its 7 tops, and at 1 of rival paths.", "highest_top": {"energy_above_the_free_gas_eV": {"r²SCAN+rVV10": 0.04, "rev-vdW-DF2": 0.16, "PBE0-D3(BJ)": 0.11, "r²SCAN": 0.14}, "r²SCAN+rVV10": {"it_is": "a converged saddle", "zero-point_energy_above_the_free_gas's_eV": 0.02, "gas's_wavenumbers_per_cm": [120, 190], "nearest_contacts_Å": "Ne···O 2.49, Ne···O 2.59, Ne···O 2.59, Ne···O 3.14, Ne···O 3.19, Ne···Si 3.31", "gas's_Bader_charge": -0.02, "from_its_centre_to_the_untouched_film's_nearest_atom_Å": 2.44, "film's_largest_move_Å": "O 0.09", "film's_strain_energy_eV": 0.03, "film's_bonds_changed": "none", "film's_atoms_within_4_Å_of_that_centre": "O -0.89 0.99 -2.11; O 0.48 0.93 2.36; O 0.94 -2.30 0.75; O 0.06 -2.72 -1.56; O -2.19 1.32 1.91; Si 0.03 -3.31 -0.05; O 2.49 -0.76 2.15; Si -0.89 1.61 2.84; Si 1.69 -2.15 2.14; Si -2.26 1.87 -1.97; Si -0.23 0.50 -3.53; O -2.98 1.91 -0.50; O 1.29 -0.07 -3.35; Si 1.90 0.48 3.02; O -0.73 3.60 0.31; O 0.44 -1.98 3.19; O -1.45 -3.63 0.55"}}, "barrier_to_diffusion_eV": {"r²SCAN+rVV10": 0.2, "rev-vdW-DF2": 0.26, "PBE0-D3(BJ)": 0.19, "r²SCAN": 0.19}, "the_step_across_that_top_in_r²SCAN+rVV10": {"gas's_move_Å": 3.8, "film's_largest_move_Å": 0.0, "smallest_ring_found_that_the_gas_passes_through": "Si₉O₉", "top_above_the_minima_on_its_two_sides,_at_the_relaxations'_settings_eV": [0.2, 0.15]}}, "cell 4": {"search": "The potential tried 71 windows and relaxed 7 hops among 29 sites, in 5,080 force calls. The path repeats after 11.8 Å. DFT was run at 1 of its 7 tops, and at 0 of rival paths.", "highest_top": {"energy_above_the_free_gas_eV": {"r²SCAN+rVV10": 0.19, "rev-vdW-DF2": 0.31, "PBE0-D3(BJ)": 0.32, "r²SCAN": 0.3}, "r²SCAN+rVV10": {"it_is": "a converged saddle", "zero-point_energy_above_the_free_gas's_eV": 0.02, "gas's_wavenumbers_per_cm": [150, 240], "nearest_contacts_Å": "Ne···O 2.43, Ne···O 2.48, Ne···O 2.59, Ne···O 2.75, Ne···O 2.93, Ne···Si 2.94", "gas's_Bader_charge": -0.03, "from_its_centre_to_the_untouched_film's_nearest_atom_Å": 2.28, "film's_largest_move_Å": "O 0.16", "film's_strain_energy_eV": 0.07, "film's_bonds_changed": "none", "film's_atoms_within_4_Å_of_that_centre": "O -1.83 0.64 1.47; O 2.37 0.49 -0.52; O -0.77 -2.14 -1.24; O 1.06 -0.88 -2.37; O 0.60 1.25 2.58; Si 2.40 -0.85 -1.45; Si -0.46 -1.42 -2.67; O -2.83 0.58 -1.06; Si -1.00 1.33 2.68; O -0.55 3.12 0.16; Si -3.07 0.99 0.46; O 2.81 -1.97 -0.30; O -1.72 -0.44 -3.08; Si 3.63 0.81 0.47; O 2.97 1.90 1.53; Si -1.99 -3.16 -0.93; O -3.23 -2.13 -0.70; Si 2.14 1.63 2.92"}}, "barrier_to_diffusion_eV": {"r²SCAN+rVV10": 0.33, "rev-vdW-DF2": 0.41, "PBE0-D3(BJ)": 0.39, "r²SCAN": 0.35}, "the_step_across_that_top_in_r²SCAN+rVV10": {"gas's_move_Å": 5.8, "film's_largest_move_Å": 0.0, "smallest_ring_found_that_the_gas_passes_through": "Si₇O₇", "top_above_the_minima_on_its_two_sides,_at_the_relaxations'_settings_eV": [0.31, 0.31]}}, "cell 5": {"search": "The potential tried 71 windows and relaxed 11 hops among 29 sites, in 5,051 force calls. The path repeats after 11.7 Å. DFT was run at 1 of its 5 tops, and at 0 of rival paths.", "highest_top": {"energy_above_the_free_gas_eV": {"r²SCAN+rVV10": 0.16, "rev-vdW-DF2": 0.3, "PBE0-D3(BJ)": 0.25, "r²SCAN": 0.25}, "r²SCAN+rVV10": {"it_is": "a converged saddle", "zero-point_energy_above_the_free_gas's_eV": 0.02, "gas's_wavenumbers_per_cm": [100, 260], "nearest_contacts_Å": "Ne···O 2.43, Ne···O 2.44, Ne···O 2.74, Ne···Si 2.75, Ne···O 2.76, Ne···Si 2.88", "gas's_Bader_charge": -0.02, "from_its_centre_to_the_untouched_film's_nearest_atom_Å": 2.34, "film's_largest_move_Å": "O 0.10", "film's_strain_energy_eV": 0.04, "film's_bonds_changed": "none", "film's_atoms_within_4_Å_of_that_centre": "O 2.22 -0.92 -0.35; O -2.26 0.87 0.29; O -0.38 1.28 2.39; Si -1.85 0.84 1.86; O 0.32 -1.01 -2.55; Si 1.70 -1.48 -1.79; O 1.68 -0.14 2.64; O -2.18 -0.60 2.50; O 1.90 2.47 1.74; O 1.24 -3.02 -1.52; Si 0.56 0.62 3.53; Si 3.72 -0.93 0.35; Si -3.67 1.49 -0.28"}}, "barrier_to_diffusion_eV": {"r²SCAN+rVV10": 0.31, "rev-vdW-DF2": 0.41, "PBE0-D3(BJ)": 0.34, "r²SCAN": 0.31}, "the_step_across_that_top_in_r²SCAN+rVV10": {"gas's_move_Å": 4.6, "film's_largest_move_Å": 0.0, "smallest_ring_found_that_the_gas_passes_through": "Si₁₀CO₉", "top_above_the_minima_on_its_two_sides,_at_the_relaxations'_settings_eV": [0.31, 0.3]}}}, "run_times": ["r²SCAN+rVV10 relaxation and vibrations of the free gas, in VASP (1 atoms): 50 s on 16 vCPUs (AMD EPYC).", "single points in r²SCAN+rVV10, then rev-vdW-DF2, then r²SCAN, then PBE0-D3(BJ), in VASP, 16 runs (1 to 117 atoms): 209 to 2,202 s each on 16 vCPUs (AMD EPYC, Intel Xeon).", "r²SCAN+rVV10 relaxation of the film alone, in VASP, 6 runs (116 atoms): 166 to 425 s each on 16 vCPUs (AMD EPYC, Intel Xeon).", "the search for sites and paths with the learned potential PET-MAD-S 1.6, 5 runs (117 atoms): 933 to 2,129 s each on 16 vCPUs (AMD EPYC, Intel Xeon).", "r²SCAN+rVV10 relaxation of the gas at a site, in VASP, 20 runs (117 atoms): 144 to 591 s each on 16 vCPUs (AMD EPYC, Intel Xeon).", "r²SCAN+rVV10 search for the saddle at a top, in VASP, 21 runs (117 atoms): 364 to 2,459 s each on 16 vCPUs (AMD EPYC, Intel Xeon).", "r²SCAN+rVV10 relaxations from both sides of the highest top, in VASP, 5 runs (117 atoms): 1,192 to 2,254 s each on 16 vCPUs (AMD EPYC, Intel Xeon).", "single points in r²SCAN+rVV10, in VASP, 10 runs (116 atoms): 212 to 425 s each on 16 vCPUs (AMD EPYC, Intel Xeon).", "r²SCAN+rVV10 vibrations of the gas in the held film, in VASP, 10 runs (117 atoms): 461 to 615 s each on 16 vCPUs (AMD EPYC, Intel Xeon)."]}